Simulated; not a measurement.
{"formula": "KC4O3SF9", "space_group": "P-1", "property": "orbital make-up of the electronic states", "method": {"name": "r²SCAN+rVV10, with Löwdin's projections of the states", "program": "our DFT code", "known_error": "In our tests on 61 crystals, our DFT code and VASP agreed within 0.05 eV on a centre and 1 point on a share nine times in ten, but another choice of orbitals often changes a share by 10 to 60% of itself, and typically moves a centre by 0.1 eV, or by 0.3 for an early metal's d and 0.7 for a metal's p."}, "notes": ["Our DFT code projects the states on free atoms' orbitals, made orthogonal by Löwdin's method, and our own script averages over energy, so counts and shares are approximate.", "A shell's centre is the mean energy of the middle 80% of its filled states, over all its element's atoms, and its marks are the means around their 10% and 90% points. Its count includes its share of the bonds, so a formally empty shell has one too.", "Energies are from the valence-band top, and states are counted down to −12 eV, or −17 for K 3p. A shell may have gaps between its marks, so its centre is a mean and needn't be a level. Weight in a distant band can pull a mark far out, and the centre too.", "The shares of the highest filled and the lowest empty state are means over any states that are degenerate with them. Those within 0.3 eV can differ, since a flatter band nearby can outweigh that state.", "The rest of the states lies in shells that aren't named, such as most elements' outer s, or in no orbital, as between the atoms. Most metals' empty p shells aren't projected on, so their neighbours' counts and shares take in part of that weight.", "The remaining notes are on the crystal's structure and ground state.", "The gap of a halide in r²SCAN+rVV10 is typically 25 to 35% too narrow, by our tests."], "caution": "Some of these results are doubtful; see the notes after them.", "values": {"filled_shells": {"K 3p": {"electrons_per_atom": 6.0, "centre_eV": -10.62, "lower_mark_eV": -10.8, "upper_mark_eV": -10.4}, "C 2p": {"electrons_per_atom": 1.7, "centre_eV": -7.6, "lower_mark_eV": -10.3, "upper_mark_eV": -1.8}, "O 2p": {"electrons_per_atom": 4.9, "centre_eV": -2.43, "lower_mark_eV": -6.0, "upper_mark_eV": -0.2}, "S 3p": {"electrons_per_atom": 1.6, "centre_eV": -6.07, "lower_mark_eV": -10.6, "upper_mark_eV": -3.8}, "F 2p": {"electrons_per_atom": 5.2, "centre_eV": -5.44, "lower_mark_eV": -9.1, "upper_mark_eV": -3.4}}, "shares_within_0.3_eV_of_the_valence_band_top_percent": {"O 2p": 98, "the rest": 1}, "shares_within_0.3_eV_of_the_conduction_band_bottom_percent": {"C 2p": 53, "F 2p": 18, "O 2p": 5, "S 3p": 4, "the rest": 20}, "shares_of_the_highest_filled_state_percent": {"O 2p": 97, "F 2p": 1, "C 2p": 1, "the rest": 1}, "shares_of_the_lowest_empty_state_percent": {"C 2p": 54, "F 2p": 22, "O 2p": 2, "S 3p": 1, "the rest": 20}}, "structure": {"cell": {"a": 4.98, "b": 5.441, "c": 16.671, "alpha": 83.07, "beta": 86.18, "gamma": 87.32}, "sites": [["K", "2i", 0.0261, 0.2513, 0.0834], ["C", "2i", 0.32, 0.798, 0.4253], ["C", "2i", 0.3138, 0.6392, 0.354], ["C", "2i", 0.3846, 0.7843, 0.2694], ["C", "2i", 0.4774, 0.614, 0.2039], ["O", "2i", 0.1906, 0.7551, 0.0789], ["O", "2i", 0.3406, 0.3848, 0.9454], ["O", "2i", 0.4481, 0.9809, 0.8974], ["S", "2i", 0.4702, 0.7685, 0.0979], ["F", "2i", 0.0649, 0.5532, 0.3549], ["F", "2i", 0.1737, 0.0082, 0.4101], ["F", "2i", 0.1621, 0.9184, 0.2457], ["F", "2i", 0.2162, 0.6704, 0.4924], ["F", "2i", 0.2691, 0.4729, 0.7833], ["F", "2i", 0.3151, 0.4181, 0.2119], ["F", "2i", 0.4182, 0.0602, 0.7238], ["F", "2i", 0.4279, 0.1491, 0.563], ["F", "2i", 0.5089, 0.5535, 0.6325]], "relaxed_in": "r²SCAN+rVV10", "starting_structure": "a measured one from the Crystallography Open Database"}, "ground_state": {"method": "r²SCAN+rVV10", "program": "our DFT code", "energy_above_hull_meV_per_atom": 148, "magnetic_order": "none"}, "notes_on_the_results": {"notes": ["What a shell has below the lowest energy that is counted, as in the 2s bands of N, O and F, is left out, so its count can be short. That limit may run through a band here, so the marks and centres of C 2p and S 3p may depend on it.", "The highest energy at which K 3p holds most of the states is −10.48 eV, with no empty range between that and the next filled states.", "The remaining notes are on the crystal's structure and ground state.", "Its volume ends 6% smaller than in the measured structure from which it began. The calculation leaves out thermal and zero-point expansion."]}, "run_times": {"this_property": ["Our DFT code, r²SCAN+rVV10 single point with density of states (36 atoms, 75 k-points, 484-point k-mesh for the density of states): 1.9 min on 16 vCPUs (AMD EPYC)."]}}